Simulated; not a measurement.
{"material": "amorphous La₅₄Ga₁₀Ti₅Te₃₁ oxide", "family": "optical oxide films and glasses", "design": {"base": "La", "second": "Ti", "second_percent": 5, "third": "Ga", "third_percent": 10, "fourth": "Te", "fourth_percent": 31}, "nominal_atomic_percent": {"Ga": 3.73, "La": 20.15, "O": 62.69, "Te": 11.57, "Ti": 1.87}, "method": "One cell of this glass, which learned potentials quenched from the melt and DFT then relaxed. One cell's values scatter about the glass's. Springs kept the hot anions from pairing. So fast a quench leaves more disorder than a real glass has, and the composition may really crystallise or unmix. VASP then calculated the cells in r²SCAN+rVV10 at one k-point, without spin. A cell counts as relaxed if no force is over 0.15 eV/Å. A learned potential proposes how the ions follow a strain or a field, and directions in which it slides are pinned. That can leave one cell's modulus a fifth too high. The moduli are Voigt's averages, an upper bound. Neighbours are counted within 1.32 times the cation's usual distance to its three nearest anions, and their means are over the cations. The mean bond length averages each kind of bond's median. The formation energy is from the elements' crystals and molecules, whose runs had their own cutoff and k-meshes, with no correction. The electrons' responses are plain r²SCAN's. The spectrum is of independent electrons on a finer mesh, with the empty bands raised by HSE06's shift. Tauc's line is fitted where α is 30,000 to 200,000 per cm, and no gap is given where it ends well below the cells' lowest transitions. The index is at 633 nm, from ε∞ in a finite field, with that spectrum's dispersion.", "check_against_measurements": {"summary": "Against measurements on dense films and bulk glasses of oxides and oxynitrides, this method's mean error, and its root-mean-square error in a change, were: density 1% low and 5% (45 cases); Young's modulus 18% low and 21% (29 cases); index 1% high and 3% (34 cases); dielectric constant κ 3% low and 37% (76 cases); Tauc gap 13% low and 23% (31 cases, and 1 with no value). Over amorphous materials of all sorts, they were 1% high and 2% for 50 bond lengths, and 1% high and 13% for 53 coordination numbers. No formation energy or thermal conductivity was compared.", "properties": {"density": {"bar": "met", "least_change_taken_as_resolved": "12%"}, "Young's modulus": {"bar": "missed, with an error in a change of 21% (23% among films), against a bar of 11% and 64% for predicting no change", "least_change_taken_as_resolved": "26%"}, "refractive index": {"bar": "missed, with an error in a change of 4.1% among films, against a bar of 3.5% and 19% for predicting no change", "least_change_taken_as_resolved": "7%"}, "dielectric constant κ": {"bar": "missed, with an error in a change of 37% (45% among films), against a bar of 15% and 90% for predicting no change", "least_change_taken_as_resolved": "57%"}, "Tauc gap": {"bar": "missed, with an error in a change of 23%, against a bar of 9% and 39% for predicting no change", "least_change_taken_as_resolved": "26%"}, "mean bond length": {"bar": "missed, with an error in a change of 2.7% among films, against a bar of 2% and 22% for predicting no change", "least_change_taken_as_resolved": "4%"}, "mean coordination number": {"bar": "missed, with an error in a change of 13% (15% among films), against a bar of 10% and 69% for predicting no change", "least_change_taken_as_resolved": "17%"}}}, "known_limit": "In the comparison with measurements, five of nine films with much La or Zr had a calculated κ of 1.6 to 1.8 times the measured one, though two of LaLuO₃ had a third too little. So a rise in κ that comes from adding either may not be real.", "atoms_in_the_cell": {"Ga": 4, "La": 20, "O": 62, "Te": 11, "Ti": 2}, "density_g_per_cm3": 5.767, "youngs_modulus_gpa": 71.008, "mean_coordination": 5.757, "mean_bond_length_angstrom": 2.313, "formation_energy_ev_per_atom": -2.728, "static_dielectric_constant": 19.927, "refractive_index": 2.058, "tauc_gap_ev": 3.783, "bulk_modulus_gpa": 62.402, "shear_modulus_gpa": 27.095, "electronic_dielectric_constant": 4.059, "hse06_gap_between_levels_at_gamma_ev": 4.002, "failures": [], "structure_from_the_learned_potential": {"cubic_cell_side_angstrom": 11.724, "positions_angstrom": {"Ga": [[4.078, 8.81, 8.035], [7.891, 0.939, 4.61], [6.566, 7.998, 4.997], [10.066, 5.07, 1.885]], "La": [[7.734, 10.038, 7.853], [3.558, 6.236, 5.04], [10.086, 7.285, 10.784], [11.648, 2.938, 10.325], [7.954, 4.124, 4.902], [7.06, 10.459, 2.444], [7.057, 6.38, 2.342], [11.661, 5.724, 5.063], [6.075, 0.754, 10.546], [2.392, 11.686, 8.473], [9.731, 9.421, 4.654], [7.869, 4.17, 11.176], [2.197, 6.093, 8.507], [6.091, 6.232, 7.934], [1.675, 3.409, 2.461], [10.592, 11.271, 9.925], [5.501, 2.303, 2.75], [1.452, 6.908, 1.602], [3.051, 11.653, 0.472], [5.019, 11.69, 5.67]], "O": [[6.738, 2.765, 9.395], [5.506, 8.313, 2.129], [3.317, 4.967, 0.9], [9.513, 10.594, 2.516], [7.804, 4.771, 7.162], [5.577, 10.801, 0.594], [10.627, 1.146, 11.603], [8.114, 5.954, 9.474], [3.503, 1.346, 9.951], [7.742, 1.114, 2.743], [2.89, 10.679, 4.618], [6.364, 0.478, 7.872], [2.496, 8.617, 8.996], [2.349, 6.837, 10.988], [1.381, 10.684, 10.532], [2.963, 7.823, 3.276], [10.414, 4.968, 10.176], [6.482, 2.066, 5.07], [6.884, 4.138, 2.822], [4.605, 1.818, 0.57], [5.313, 11.707, 3.32], [5.68, 8.508, 8.997], [11.606, 7.106, 8.752], [7.809, 8.399, 3.682], [8.7, 0.605, 8.948], [6.056, 5.384, 0.257], [1.619, 6.462, 6.307], [7.923, 1.563, 0.206], [0.257, 1.05, 8.945], [0.327, 8.32, 11.597], [4.125, 7.206, 7.146], [9.513, 5.43, 3.581], [0.143, 10.473, 3.989], [7.168, 8.138, 6.698], [3.436, 2.971, 4.137], [1.823, 0.613, 2.479], [7.682, 10.937, 5.141], [0.083, 5.028, 1.351], [4.0, 10.423, 7.286], [4.469, 5.672, 9.757], [10.351, 4.033, 6.158], [2.877, 9.209, 0.547], [5.048, 9.107, 4.683], [9.31, 1.986, 5.039], [6.113, 6.223, 4.734], [9.296, 3.208, 8.872], [9.975, 10.174, 6.851], [9.703, 9.565, 0.086], [1.202, 3.471, 6.07], [1.923, 2.436, 0.162], [1.712, 5.457, 3.574], [4.319, 10.56, 10.134], [9.529, 3.418, 1.1], [2.005, 3.823, 9.594], [10.598, 7.662, 6.178], [3.868, 4.425, 6.679], [9.766, 8.936, 9.012], [3.251, 1.378, 6.651], [11.001, 8.191, 2.433], [11.583, 2.863, 3.878], [8.881, 6.024, 0.781], [7.158, 10.281, 10.262]], "Te": [[11.196, 8.697, 7.672], [4.294, 6.271, 11.566], [3.38, 3.085, 10.803], [1.442, 0.05, 4.248], [4.09, 9.302, 2.991], [5.601, 9.354, 10.874], [9.388, 1.522, 1.43], [10.961, 9.831, 1.479], [9.438, 5.056, 8.32], [11.194, 2.399, 5.678], [7.721, 1.928, 7.967]], "Ti": [[3.005, 3.035, 5.948], [1.902, 8.868, 10.784]]}}, "structure_relaxed_by_dft": {"cubic_cell_side_angstrom": 11.69, "positions_angstrom": {"Ga": [[4.088, 8.784, 8.035], [7.877, 0.922, 4.581], [6.521, 7.968, 4.995], [10.037, 5.072, 1.884]], "La": [[7.731, 10.013, 7.783], [3.531, 6.167, 5.006], [10.055, 7.276, 10.739], [11.605, 2.937, 10.275], [7.925, 4.102, 4.889], [7.003, 10.409, 2.482], [7.021, 6.367, 2.335], [11.607, 5.677, 5.047], [6.071, 0.75, 10.476], [2.384, 11.626, 8.45], [9.706, 9.345, 4.62], [7.83, 4.157, 11.137], [2.199, 6.059, 8.471], [6.025, 6.16, 7.9], [1.698, 3.424, 2.44], [10.565, 11.22, 9.908], [5.467, 2.307, 2.731], [1.447, 6.918, 1.606], [3.053, 11.583, 0.503], [5.002, 11.687, 5.674]], "O": [[6.722, 2.769, 9.324], [5.443, 8.305, 2.163], [3.304, 4.988, 0.951], [9.456, 10.528, 2.507], [7.771, 4.748, 7.148], [5.622, 10.776, 0.586], [10.541, 1.16, 11.554], [8.095, 5.96, 9.436], [3.528, 1.329, 9.904], [7.682, 1.101, 2.713], [2.858, 10.634, 4.654], [6.397, 0.497, 7.814], [2.472, 8.602, 8.95], [2.336, 6.813, 10.955], [1.387, 10.652, 10.52], [2.929, 7.822, 3.324], [10.418, 4.984, 10.112], [6.482, 2.069, 5.053], [6.855, 4.135, 2.815], [4.584, 1.815, 0.551], [5.251, 11.69, 3.311], [5.672, 8.428, 9.01], [11.578, 7.103, 8.71], [7.787, 8.34, 3.677], [8.697, 0.621, 8.924], [6.009, 5.329, 0.26], [1.603, 6.406, 6.28], [7.869, 1.623, 0.187], [0.266, 1.038, 8.939], [0.31, 8.313, 11.565], [4.114, 7.208, 7.082], [9.462, 5.439, 3.582], [0.167, 10.386, 3.889], [7.162, 8.098, 6.685], [3.443, 3.079, 4.187], [1.876, 0.637, 2.506], [7.643, 10.882, 5.126], [0.092, 5.017, 1.352], [4.05, 10.412, 7.298], [4.437, 5.642, 9.736], [10.288, 3.978, 6.149], [2.851, 9.15, 0.574], [5.054, 9.14, 4.667], [9.333, 1.953, 4.919], [6.072, 6.186, 4.717], [9.268, 3.229, 8.869], [9.981, 10.155, 6.789], [9.638, 9.523, 0.084], [1.195, 3.461, 6.112], [1.916, 2.411, 0.145], [1.697, 5.461, 3.562], [4.319, 10.457, 10.151], [9.493, 3.416, 1.119], [2.006, 3.786, 9.534], [10.561, 7.619, 6.16], [3.875, 4.437, 6.764], [9.766, 8.932, 8.953], [3.245, 1.382, 6.647], [10.959, 8.144, 2.405], [11.588, 2.9, 3.877], [8.843, 6.022, 0.773], [7.154, 10.279, 10.163]], "Te": [[11.185, 8.672, 7.619], [4.279, 6.245, 11.536], [3.365, 3.045, 10.754], [1.413, 0.021, 4.236], [4.031, 9.299, 3.018], [5.669, 9.312, 10.855], [9.33, 1.528, 1.404], [10.902, 9.794, 1.469], [9.408, 5.068, 8.284], [11.151, 2.379, 5.639], [7.75, 1.941, 7.935]], "Ti": [[2.999, 3.06, 6.001], [1.9, 8.828, 10.752]]}}, "run_times": ["melt and quench on the learned potential PET-MAD-S 1.6 (with VASP's single points, to correct its pressure), 6 runs (99 to 102 atoms): 9,459 to 15,771 s each on 4 vCPUs (AMD EPYC).", "r²SCAN+rVV10 relaxation in VASP, 6 runs (99 to 102 atoms): 1,536 to 5,293 s each on 16 vCPUs (AMD EPYC, Intel Xeon).", "r²SCAN response to a field in VASP, 4 runs (99 to 102 atoms): 2,366 to 3,545 s each on 16 vCPUs (AMD EPYC, Intel Xeon).", "r²SCAN+rVV10 force constants in VASP, 4 runs (99 to 102 atoms): 2,055 to 4,644 s each on 16 vCPUs (AMD EPYC, Intel Xeon).", "r²SCAN+rVV10 elastic constants in VASP, 6 runs (99 to 102 atoms): 3,564 to 9,884 s each on 16 vCPUs (AMD EPYC).", "HSE06 levels in VASP, 4 runs (99 to 102 atoms): 312 to 583 s each on 16 vCPUs (AMD EPYC, Intel Xeon).", "r²SCAN optical spectrum in VASP, 4 runs (99 to 102 atoms): 1,084 to 2,172 s each on 16 vCPUs (AMD EPYC, Intel Xeon)."]}